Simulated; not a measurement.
{"formula": "KCuBr2F", "space_group": "P2_1/m", "property": "altermagnetism and spin splitting", "method": {"name": "r²SCAN+U+rVV10 (U = 3 eV on Cu)", "program": "dft", "known_error": "Its classing of a given order agreed with a second analysis for all 137 antiferromagnets in our tests, so it is as sure as the calculated order and structure."}, "notes": ["The remaining notes are on the crystal's structure and ground state.", "In our tests on five chlorides and bromides, the gap in r²SCAN with a U was up to 1.5 eV too narrow. We have tested no fluoride, whose gap may be several eV too narrow.", "r²SCAN+U+rVV10 can choose the wrong magnetic order, or give one to a crystal that really has none."], "caution": "The crystal's structure or ground state is in some doubt; see the notes after the results.", "structure": {"cell": {"a": 7.01, "b": 4.171, "c": 8.151, "beta": 106.79}, "sites": [["K", "2e", 0.1161, 0.25, 0.3256], ["Cu", "2e", 0.3672, 0.25, 0.7981], ["Br", "2e", 0.6065, 0.25, 0.3734], ["Br", "2e", 0.7086, 0.25, 0.957], ["F", "2e", 0.0954, 0.25, 0.696]], "relaxed_in": "r²SCAN+U+rVV10 (U = 3 eV on Cu)", "starting_structure": "a calculated one from the Alexandria database"}, "values": {"is_altermagnet": false, "largest_spin_moment_within_a_sphere_μB": 0.61}, "ground_state": {"method": "r²SCAN+U+rVV10", "program": "dft", "energy_above_hull_meV_per_atom": 47, "magnetic_order": "antiferromagnetic"}, "notes_on_the_results": {"notes": ["In the calculated order, spins are parallel out to 4.17 Å, and opposed in all of the Cu–Cu pairs at 6.05 Å and in none at 6.33 Å. The real crystal's pattern can be another.", "It isn't an altermagnet, since a translation takes one spin's atoms to the other's, which makes the two spins' bands the same at every k-point. None of the orders that were searched is one.", "The remaining notes are on the crystal's structure and ground state.", "The crystal's relaxation moved far from the starting structure."]}}